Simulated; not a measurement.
{"formula": "MgFeO(BO3)", "space_group": "Pnma", "property": "dielectric response", "method": {"name": "r²SCAN+U (U = 2.5 eV on Fe) finite displacements for the vibrations and the Born charges, by forces and Berry phases, and HSE06 perturbation theory for the electronic permittivity, at 0 K, in its magnetic order and averaged over that order's domains", "program": "dft", "known_error": "In our tests of this method on magnetic insulators in which HSE06 gave a value, most of them with a U, the electronic permittivity was typically 5% from the measured one (12 crystals, whose mean errors reached 10%), and the static one typically 7% (15, many measured at room temperature, whose mean errors reached 21%)."}, "notes": ["Perturbation theory here doesn't take r²SCAN with spin, so the electronic permittivity is HSE06's, on the same structure.", "The indices and the reflectance, at normal incidence, hold well below the gap and above the vibrations, and the polarisability is by Clausius and Mossotti's relation. A single permittivity is a mean over directions, and the single index and the reflectance follow from the mean electronic permittivity. The principal indices are listed lowest first, and the birefringence is their spread.", "Tensors have x along a and y in the plane of a and b, and a Born tensor is that of the atom at its site's listed position, with a row for each direction of the field. An element's sites are numbered in the structure's order.", "The listed frequencies are harmonic, at Γ and transverse, with each degenerate set given once. Stability away from Γ wasn't calculated.", "The remaining notes are on the crystal's structure and ground state.", "In our tests on oxides, the gap in r²SCAN with a U missed measured ones by 0.5 eV on average, and was about as often too wide as too narrow.", "r²SCAN+U can choose the wrong magnetic order, or give one to a crystal that really has none."], "structure": {"cell": {"a": 9.279, "b": 3.099, "c": 9.394}, "sites": [["Mg", "4c", 0.1023, 0.25, 0.1858], ["Fe", "4c", 0.116, 0.25, 0.5721], ["B", "4c", 0.1678, 0.25, 0.8724], ["O", "4c", 0.008, 0.25, 0.3853], ["O", "4c", 0.0236, 0.25, 0.8665], ["O", "4c", 0.24, 0.25, 0.0031], ["O", "4c", 0.248, 0.25, 0.7465]], "relaxed_in": "r²SCAN+U (U = 2.5 eV on Fe)", "starting_structure": "a calculated one from the Materials Project"}, "values": {"static_permittivity": 11.8, "electronic_permittivity": 3.64, "ionic_permittivity": 8.17, "refractive_index": 1.91, "principal_refractive_indices": [1.876, 1.887, 1.959], "birefringence": 0.083, "reflectance_below_the_gap": 0.097, "electronic_polarisability_Å3_per_formula_unit": 7.55, "static_permittivity_tensor": [[10.1, 0, 0], [0, 14.1, 0], [0, 0, 11.2]], "electronic_permittivity_tensor": [[3.56, 0, 0], [0, 3.84, 0], [0, 0, 3.52]], "born_charges_e": [{"site": "Mg", "mean": 2.21, "tensor": [[2.44, 0, -0.14], [0, 2.04, 0], [-0.41, 0, 2.16]]}, {"site": "Fe", "mean": 3.43, "tensor": [[3.15, 0, 0.49], [0, 4.2, 0], [0.24, 0, 2.95]]}, {"site": "B", "mean": 2.17, "tensor": [[2.68, 0, 0.94], [0, 0.69, 0], [0.08, 0, 3.15]]}, {"site": "O1", "mean": -2.08, "tensor": [[-1.84, 0, -0.27], [0, -2.63, 0], [-0.02, 0, -1.76]]}, {"site": "O2", "mean": -1.82, "tensor": [[-2.56, 0, -0.28], [0, -1.28, 0], [-0.02, 0, -1.64]]}, {"site": "O3", "mean": -2.05, "tensor": [[-2.06, 0, -0.93], [0, -1.79, 0], [-0.65, 0, -2.3]]}, {"site": "O4", "mean": -1.87, "tensor": [[-1.81, 0, -0.24], [0, -1.23, 0], [0.07, 0, -2.57]]}], "infrared_active_frequencies_cm-1": [152, 154, 164, 196, 196, 201, 238, 275, 292, 303, 341, 351, 377, 384, 390, 411, 427, 478, 489, 519, 567, 616, 622, 648, 649, 720, 942, 953, 1158, 1249, 1369, 1416], "permittivity_that_each_adds": [0.07, 0.9, 0.1, 1.2, 0.14, 0.96, 0.2, 0.03, 0.01, 0.2, 0.19, 0.45, 0.14, 1.15, 0.29, 0.97, 0.2, 0.32, 0.06, 0.04, 0.01, 0.0, 0.0, 0.0, 0.0, 0.12, 0.01, 0.0, 0.26, 0.0, 0.16, 0.0], "other_optical_frequencies_cm-1": [101, 122, 131, 132, 132, 159, 167, 170, 183, 201, 202, 226, 232, 239, 242, 251, 270, 278, 278, 322, 344, 345, 372, 372, 393, 412, 418, 424, 425, 426, 427, 463, 484, 485, 579, 582, 626, 630, 648, 650, 719, 721, 721, 948, 961, 1155, 1283, 1390, 1416], "highest_polar_longitudinal_frequency_cm-1": 1469}, "ground_state": {"method": "r²SCAN+U", "program": "dft", "energy_above_hull_meV_per_atom": 8, "magnetic_order": "antiferromagnetic"}, "notes_on_the_results": {"notes": ["Of the 8.17 that the ions add to the mean permittivity, 1.20 comes from the vibration at 196 cm⁻¹ (kinetic energy 78% O and 17% Mg), 1.15 from that at 384 cm⁻¹ (49% O and 42% Mg) and 0.97 from that at 411 cm⁻¹ (58% O and 33% Mg). The lowest vibration that adds 0.1 or more is at 154 cm⁻¹ (49% Fe, 26% O and 19% Mg), and adds 0.90. The polar vibrations' mean frequency, weighted by what each adds and taken over inverse squares, is 248 cm⁻¹.", "The lowest optical vibration's kinetic energy is 78% Fe and 22% O, and the highest one's 68% B and 31% O.", "The structure's symmetry forbids piezoelectricity.", "For comparison, the crystal was relaxed again and calculated wholly in PBEsol, with a U of 3.5 eV on Fe. Its volume there is 0.2% larger. Its gap on the k-mesh is then 1.84 eV. That gives a mean electronic permittivity of 4.47 and a static one of 14.0, with the lowest vibration at 94 cm⁻¹. That relaxation, and any run in PBEsol with phonons or Berry phases, count in this record's times, but not in its values."]}, "run_times": {"this_property": ["r²SCAN+U finite-difference Γ-point phonons with their ground state (56 atoms, 24 k-points, spin-polarised): 33 min on 16 vCPUs (AMD EPYC).", "r²SCAN+U single point with Berry-phase polarisation, 43 runs (56 atoms, 60 k-points, spin-polarised): 39 s to 1.8 min each on 16 vCPUs, summing to 56 min.", "HSE06 single point (56 atoms, 12 k-points, spin-polarised): 99 s on 16 vCPUs (AMD EPYC).", "HSE06 DFPT permittivity and Born charges with their ground state (56 atoms, 12 k-points, further k-points of its own for the field's response, spin-polarised): 17 min on 32 vCPUs (AMD EPYC).", "PBEsol+U single point, 2 runs (56 atoms, spin-polarised): 19 s (72 k-points) and 20 s (16 k-points) on 16 vCPUs.", "PBEsol+U relaxation (56 atoms, 16 k-points, spin-polarised, 6 steps): 5 s on one H100 GPU.", "PBEsol+U single point with band energies (56 atoms, 72 k-points, bands at 57 k-points, spin-polarised): 58 s on 16 vCPUs (AMD EPYC).", "PBEsol+U single point with band energies (56 atoms, 72 k-points, bands at 26 k-points, spin-polarised): 4 s on one H100 GPU.", "PBEsol+U single point with band energies (56 atoms, 72 k-points, bands at 20 k-points, spin-polarised): 84 s on 4 vCPUs (Intel Xeon 6975P-C).", "PBEsol+U DFPT Γ-point phonons, permittivity and Born charges with their ground state (56 atoms, 24 k-points, further k-points of its own for the field's response, spin-polarised): 8.9 min on 16 vCPUs (AMD EPYC).", "Together these used 36 vCPU-hours and 8 s of an H100."]}}